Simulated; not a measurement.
{"formula": "Ti3VSe6", "space_group": "R-3", "property": "relaxed structure and formation energy", "method": {"name": "r²SCAN", "program": "dft", "known_error": "On magnetic metals in our tests, it missed measured formation enthalpies by 0.08 eV per atom and volumes by 2% on average. Its competing phases and elements may have used one too. Put on one zero, their energies agreed within 0.13 meV per atom in nine of ten, but about one magnetic run in fifty ended in another state."}, "notes": ["A learned potential took the relaxation's first steps, and DFT finished it. No distortion of lower symmetry was looked for, except any that an order of spins or orbitals brings, so the crystal may be unstable against one.", "The hull is built from a list of measured and predicted phases of these elements, in the same method. Most of those were relaxed by a learned potential and then loosely by DFT, which in a few left the potential's cell as it was.", "In our tests the cohesive energies of 22 transition metals missed by 0.4 eV per atom on average, and a compound carries its elements' errors in proportion.", "The states at the Fermi level are averaged over about 0.1 eV.", "A label such as Ti1 counts that element's sites, in the structure's order.", "The formation energy is relative to ω-Ti (lower in r²SCAN than its usual form), bcc V and trigonal Se.", "Our list of phases has no other structure of this formula, so none was compared.", "Without a U, r²SCAN can turn an insulating sulfide or selenide with moments into a metal, as r²SCAN did GaV₄S₈ in our tests, though most such metals had no gap in HSE06 either.", "r²SCAN can give a metal moments that are too large, or that the real one lacks, and can choose the wrong order."], "values": {"formation_energy_eV_per_atom": -1.3, "energy_above_hull_meV_per_atom": 1, "cohesive_energy_eV_per_atom": 4.69, "band_gap_eV": 0.0, "states_at_fermi_level_per_eV_per_atom": 0.47, "unenhanced_sommerfeld_coefficient_mJ_per_K2_per_mol_of_atoms": 1.11, "density_g_per_cm3": 5.39, "volume_Å3_per_atom": 20.61, "magnetic_order": "ferrimagnetic", "kind_of_order_is_decided_in_this_method": true, "net_moment_μB_per_formula_unit": 1.03, "dimensions_of_bonding": 3, "is_polar": false, "nearest_neighbours_Å": {"Ti–Se": 2.58, "V–Se": 2.59}, "neighbours": {"Ti1": "6 Se at 2.58 Å [TiSe₆ octahedron]", "Ti2": "6 Se (3 at 2.58 and 3 at 2.59 Å) and 1 V at 3.05 Å [TiSe₆ octahedron]", "V": "6 Se at 2.59 Å and 2 Ti at 3.05 Å [VSe₆ octahedron]", "Se": "3 Ti (2 at 2.58 and 1 at 2.59 Å) and 1 V at 2.59 Å"}, "shortest_distances_of_other_pairs_Å": {"Ti–Ti": 3.61}, "lowest_mixture_of_other_formulas": [{"formula": "Ti4VSe8", "space_group": "C2/m", "share_of_atoms": 0.65, "formation_energy_eV_per_atom": -1.308, "structure_is_by_analogy": true}, {"formula": "Ti2VSe4", "space_group": "C2/m", "share_of_atoms": 0.35, "formation_energy_eV_per_atom": -1.289, "structure_is_from": "the Materials Project"}], "energy_above_that_mixture_meV_per_atom": 1}, "structure": {"cell": {"a": 6.246, "c": 18.297}, "sites": [["Ti", "3a", 0, 0, 0], ["Ti", "6c", 0, 0, 0.3331], ["V", "3b", 0, 0, 0.5], ["Se", "18f", -0.0006, 0.3345, 0.4168]], "relaxed_in": "r²SCAN", "before_relaxation": {"source": "a calculated one from the Open Quantum Materials Database", "space_group": "R-3", "cell": {"a": 6.158, "c": 18.129}, "sites": [["Ti", "3a", 0, 0, 0], ["Ti", "6c", 0, 0, 0.3342], ["V", "3b", 0, 0, 0.5], ["Se", "18f", 0.0002, 0.3377, 0.4197]]}}, "notes_on_the_results": {"notes": ["Through its 6 Se, Ti1 shares edges with 6 Ti, and corners with 6 V. Through its 6 Se, Ti2 shares a face with 1 V, edges with 6 Ti, and corners with 3 V. Through its 6 Se, V shares faces with 2 Ti, and corners with 12 Ti.", "The relaxed crystal is itself among the listed phases, one from OQMD."]}, "run_times": {"relaxation_and_ground_state": ["The learned potential PET-OMat, first guess at the structure, which DFT may not use (10 atoms): 8 s on 4 vCPUs (AMD EPYC).", "r²SCAN single point (10 atoms, 4×4×4 k-mesh, spin-polarised): 3 s on one H100 GPU.", "r²SCAN single point, 4 runs (10 atoms): from 14 s (245 k-points, light settings) to 70 s (8×8×8 k-mesh, spin-polarised) on 4 vCPUs, summing to 2.4 min.", "r²SCAN single point, 15 runs (spin-polarised): from 8 s (10 atoms, 245 k-points, light settings) to 2.6 min (40 atoms, 128 k-points) on 16 vCPUs (AMD EPYC), summing to 11 min.", "r²SCAN relaxation, 4 runs (spin-polarised): from 16 s (10 atoms, 200 k-points, 6 steps) to 3.6 min (40 atoms, 60 k-points, 5 steps) on 16 vCPUs, summing to 6.6 min.", "r²SCAN single point with band energies, 3 runs (10 atoms, 8×8×8 k-mesh, spin-polarised): from 30 s (bands at 68 k-points) to 33 s (bands at 246 k-points) on 16 vCPUs (AMD EPYC), summing to 95 s.", "Together these used 5.3 vCPU-hours and 3 s of an H100."]}}